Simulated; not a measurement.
{"formula": "MgZn4In", "space_group": "F-43m", "property": "electric field gradients and quadrupole couplings", "method": {"name": "r²SCAN", "program": "dft", "known_error": "In our tests on 74 crystals, 83 quadrupole couplings of various elements lay typically 10% from the measured ones, and within 25% four times in five, though small ones can be far off."}, "notes": ["The gradients are for atoms at rest. Vzz is the tensor's principal value of largest size. A coupling is the size of eQVzz/h, for the isotope's tabulated quadrupole moment Q (Stone, IAEA, INDC(NDS)-0833, 2021).", "Spin–orbit coupling is left out, which can move the gradients at and beside In. In our tests it moved some heavy elements' by next to nothing, and Bi's in Bi₂Se₃ by over half."], "values": {"sites": {"Mg": {"Vzz_1e21_V_per_m2": 0.0}, "Zn": {"Vzz_1e21_V_per_m2": -2.29, "asymmetry": 0.0, "Vzz_axis": "along ⟨111⟩", "isotope": "67Zn", "quadrupole_coupling_size_MHz": 6.77, "highest_NQR_line_MHz": 2.03}, "In": {"Vzz_1e21_V_per_m2": 0.0}}}, "structure": {"cell": {"a": 7.419}, "sites": [["Mg", "4a", 0, 0, 0], ["Zn", "16e", 0.6259, 0.6259, 0.6259], ["In", "4c", 0.25, 0.25, 0.25]], "relaxed_in": "r²SCAN", "starting_structure": "a calculated one from the Alexandria database"}, "ground_state": {"method": "r²SCAN", "program": "dft", "energy_above_hull_meV_per_atom": 74, "magnetic_order": "none"}, "notes_on_the_results": {"notes": ["Among the atoms of Zn, Vzz lies along 4 different directions."]}, "run_times": {"this_property": ["r²SCAN single point with electric field gradients, 2 runs (6 atoms): 12 s (12×12×12 k-mesh) and 22 s (16×16×16 k-mesh) on 4 vCPUs."]}}